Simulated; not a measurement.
{"formula": "BaIn3Sn", "space_group": "Imm2", "property": "relaxed structure and formation energy", "method": {"name": "r²SCAN", "program": "dft", "known_error": "On alloys and other crystals with few anions or none in our tests, it missed measured formation enthalpies by 0.05 eV per atom and volumes by 1.5% on average. Its competing phases and elements may have used any of our builds. Put on one zero, their energies agreed within 0.13 meV per atom in nine of ten, but about one magnetic run in fifty ended in another state."}, "notes": ["The values with spin–orbit coupling rest on a further run, with no atom moved. All the others leave it out.", "The hull is built from a list of measured and predicted phases of these elements, in the same method. Most of those were relaxed by a learned potential and then loosely by DFT, which in a few left the potential's cell as it was.", "The states at the Fermi level are averaged over about 0.1 eV.", "A label such as In1 counts that element's sites, in the structure's order.", "The formation energy is relative to bcc Ba, tetragonal In and grey Sn.", "Our list of phases has no other structure of this formula, so none was compared.", "r²SCAN puts grey tin, the reference for Sn, about 0.1 eV per atom too far below white tin, the metal (against the real difference in Mehl et al., arXiv:2010.07168). So a metal's formation energy can be about 0.1 eV too high for each Sn atom, as our fit to measured intermetallics also finds, with a wide scatter. That changes its energy above the hull only where elemental Sn is a competing phase."], "structure": {"cell": {"a": 5.099, "b": 5.31, "c": 11.499}, "sites": [["Ba", "2a", 0, 0, 0], ["In", "2a", 0, 0, 0.3689], ["In", "2b", 0, 0.5, 0.2527], ["In", "2b", 0, 0.5, 0.7423], ["Sn", "2a", 0, 0, 0.6169]], "relaxed_in": "r²SCAN", "before_relaxation": {"source": "a calculated one from the Alexandria database", "space_group": "Imm2", "cell": {"a": 4.965, "b": 5.484, "c": 11.75}, "sites": [["Ba", "2a", 0, 0, 0], ["In", "2a", 0, 0, 0.3714], ["In", "2b", 0, 0.5, 0.2612], ["In", "2b", 0, 0.5, 0.7362], ["Sn", "2a", 0, 0, 0.617]]}}, "values": {"formation_energy_eV_per_atom": -0.474, "energy_above_hull_meV_per_atom": 15, "cohesive_energy_eV_per_atom": 2.97, "band_gap_eV": 0.0, "states_at_fermi_level_per_eV_per_atom": 0.25, "unenhanced_sommerfeld_coefficient_mJ_per_K2_per_mol_of_atoms": 0.58, "density_g_per_cm3": 6.4, "volume_Å3_per_atom": 31.14, "magnetic_order": "none", "formation_energy_with_spin_orbit_eV_per_atom": -0.478, "band_gap_with_spin_orbit_eV": 0.0, "states_at_fermi_level_with_spin_orbit_per_eV_per_atom": 0.25, "dimensions_of_bonding": 3, "is_polar": true, "nearest_neighbours_Å": {"In–Sn": 2.85, "In–In": 2.94, "Ba–In": 3.78}, "neighbours": {"Ba": "12 In at 3.78 to 3.98 Å and 4 Sn at 3.92 Å [1 more Sn at 4.41 Å]", "In1": "1 Sn at 2.85 Å, 4 In (2 at 2.94 and 2 at 2.97 Å) and 4 Ba at 3.98 Å", "In2": "2 In at 2.97 Å, 2 Sn at 2.99 Å and 4 Ba (2 at 3.82 and 2 at 3.94 Å) [4 more In at 3.68 Å]", "In3": "2 In at 2.94 Å, 2 Sn at 3.02 Å and 4 Ba (2 at 3.78 and 2 at 3.98 Å) [4 more In at 3.68 Å]", "Sn": "5 In (1 at 2.85, 2 at 2.99 and 2 at 3.02 Å) and 4 Ba at 3.92 Å [1 more Ba at 4.41 Å]"}, "lowest_mixture_of_other_formulas": [{"formula": "BaIn4", "space_group": "I4/mmm", "share_of_atoms": 0.75, "formation_energy_eV_per_atom": -0.513, "structure_is_from": "the Materials Project"}, {"formula": "BaSn2", "space_group": "P-3m1", "share_of_atoms": 0.15, "formation_energy_eV_per_atom": -0.696, "structure_is_from": "the Materials Project"}, {"formula": "Sn", "share_of_atoms": 0.1}], "energy_above_that_mixture_meV_per_atom": 15}, "notes_on_the_results": {"notes": ["DFT reaches this structure both by itself and after a learned potential has taken the relaxation's first steps. No distortion of lower symmetry was looked for, except any that an order of spins or orbitals brings, so the crystal may be unstable against one.", "The relaxed crystal is itself among the listed phases, one from Alexandria.", "No moments survive from a start with parallel spins."]}, "run_times": {"relaxation_and_ground_state": ["The learned potential PET-MAD, first guess at the structure, which DFT may not use (5 atoms): 17 s on 4 vCPUs (AMD EPYC).", "r²SCAN single point, 4 runs (5 atoms): from 11 s (64 k-points, spin-polarised) to 14 s (200 k-points, spin-polarised, light settings) on 4 vCPUs (AMD EPYC), summing to 50 s.", "r²SCAN relaxation, 2 runs (5 atoms): 13 s (96 k-points, 4 steps) and 31 s (256 k-points, 7 steps) on 4 vCPUs (AMD EPYC).", "r²SCAN relaxation (5 atoms, 600 k-points, 6 steps): 19 s on 16 vCPUs (AMD EPYC).", "r²SCAN single point with band energies (5 atoms, 288 k-points, bands at 258 k-points): 12 s on 16 vCPUs (AMD EPYC).", "r²SCAN single point with density of states (5 atoms, 128 k-points, 1,024-point k-mesh for the density of states): 26 s on 4 vCPUs (AMD EPYC).", "r²SCAN+SOC single point with density of states (5 atoms, 128 k-points, 1,024-point k-mesh for the density of states): 23 s on 16 vCPUs (AMD EPYC).", "Together these used 24 vCPU-minutes."]}}